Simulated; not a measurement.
{"film": "amorphous In–Si oxide (In:Si = 14:1)", "defect": "one H in an oxygen vacancy", "series": "Single H atoms in oxygen vacancies in amorphous In–Si oxide (In:Si = 14:1), from site to site", "method": "Plane-wave PAW DFT in our DFT code, at the one k-point (¼, ¼, ¼) and at the film's own fixed lattice. r²SCAN found the structures, with the middle of a smooth cutoff at 330 eV in the searches and then at 540 eV. HSE06, DD-PBE0 and HISS are single points at those structures, at 510 eV. DD-PBE0 has 1/ε∞ = 0.252 of exact exchange, by the film's calculated ε∞, and HISS is a double range-separated hybrid. An even number of electrons was relaxed without spin, and then tested for a lower magnetic state in r²SCAN, but in the hybrids only at saddles with a narrow gap. \"HSE06, relaxed\" is no single point, but has each structure converged again in HSE06. At each charge DFT relaxed starting structures about the site, and for a full shell that stayed there a learned potential proposed more. The lowest form at the site was taken, which needn't be the lowest in the cell. Where hops were searched, it then settled, step by step, into any lower minimum that it reaches with its electrons kept, either over less than 0.2 eV or, if that minimum is no hop away, by a way no higher than its lowest hop. Values are for the settled form unless they say otherwise. Only forms with the H on metal were searched, and a hydroxyl beside trapped electrons may lie lower, as one did by 1.1 eV in r²SCAN in a cell of amorphous SnO₂. Further electrons count as the defect's if a metal within 4.2 Å of the H has a good share of them, so their trap may be a new bond beside it. Some starts at −1 moved metals, an O or the H by 1 to 3 Å to make room for one, and how fast such a form arises is unknown. The learned potential followed up only the first round of those starts, and only where that gave a new or lower form. A formation energy has the Fermi level at the conduction edge, counts O from ½O₂ and H from ½H₂ at rest, and has Kumagai and Oba's correction for a charge's images. A level (q/q′) is the Fermi level at which those charges tie. Levels are counted from the same method's conduction edge in the perfect cell, with its atoms at rest, so a negative one is in the gap and a positive one in the band. That edge is at Γ, from a 2×2×2 mesh. Electrons that spread over more than a quarter of the atoms are the band's, and give no value. Atoms' shares and charges, lengths and harmonic wavenumbers are r²SCAN's. A free energy adds the ideal gas and three modes for each atom that comes or goes, and no other change in the film's vibrations or edges. To see whether the glass itself had relaxed, each full shell's form was undone, with any missing O put back in the best of up to 25 holes. A form one hop away wasn't, and may include such a gain. It's the end of one of the lowest few hops, and others may end lower. A metal counts as bonded to O and to H within 2.65 and 2.45 Å for In and 2.15 and 1.95 Å for Si. A bond to O is broken or made if it passes that by 0.15 Å on both sides. Coordinates are in Å from the O, the vacant site, the H or the middle of two H.", "film's_making": "The film is modelled by 6 cubic and periodic cells of 152 atoms, with no surface and no hydrogen of their own. They're fully oxidised (In at +3, Si at +4), so no cation dopes them, and they have no carriers. A learned potential cooled each from a melt, at 30 K/ps from 1,900 to 700 K, at no pressure. Its cations began mixed at random, and cells so small can't show whether they would separate. 1 more of this film's cells was dropped for beginning to crystallise. r²SCAN relaxed the cells to zero pressure, though a cube keeps a shear stress, mostly of 1 to 2 GPa, and aged them: it put a vacancy (neutral, and +2) or a proton at each O, or a hydride beside each metal atom, relaxed, undid that and relaxed again, and kept forms that were over 0.04 eV lower with no O–O or metal–metal bond. A wider search can still find lower ones. A sputtered or ALD film isn't made so, and its structure may differ.", "known_errors": "A random sample of defects was repeated, across some tens of amorphous oxides of In or Sn with various other cations. At the same structures, 34 r²SCAN levels differed in VASP by 0.03 eV, and 70 formation energies by 0.05 (root mean squares; 2 and 4% of the gap). From each method's conduction edge, 136 levels lay on average 0.53 eV higher in r²SCAN than in the RPA with G₀W₀'s edge, and 0.38 higher in HSE06 (20 and 14% of G₀W₀'s gap). DD-PBE0's and HISS's differed from the RPA's by 2 and 4% of it (root mean squares), though their gaps are 19 and 23% wider. None of those was a one-electron level, or that of a hydroxyl's own search. The following tests are of the same methods in amorphous In–Ga–Zn oxides, and not in this film. At 34 sites r²SCAN's search was repeated with twice the effort and another seed. Of their 60 forms, 49 kept their energy within 0.05 eV. Seven came out lower, by up to 0.4 eV (about 30% of r²SCAN's gap), and four higher, by up to 0.75. Forms in five compositions were relaxed again in cells eight times as large, in r²SCAN at the lower cutoff and with no new search. Some bare vacancies then gave their electrons to the band, and fell by 0.4 to 1.5 eV (30% of r²SCAN's gap or more), so the small cell can hold forms that a film wouldn't. They were all three neutral ones whose filled level lay within 0.3 eV of the conduction edge, three of 13 from there to 0.7, and seven of nine at +1 within 0.6, but none of 13 deeper forms. With electrons kept at the defect, 39 levels moved by 0.05 eV (root mean square; 4% of that gap), and 81 formation energies by 0.06, but 20 others, in which more than five atoms move over 0.5 Å, by 0.18 (15%). Those tests were made before starts that rearrange the film were added at −1. With about twice the starts, that form's energy then stayed within 0.05 eV at 11 of 16 sites, fell at two, by up to 0.7 eV (about half of r²SCAN's gap), and rose at three, by up to 0.5. In cells eight times as large, 20 forms with two electrons trapped beside one H were relaxed again too. Five of the nine whose filled level lay over r²SCAN's conduction edge or within 0.3 eV of it gave them to the band, but none of 11 deeper ones. With their electrons kept, their levels moved by 0.05 eV (root mean square; 3% of r²SCAN's gap).", "lab_check": "Nothing that this method gives for defects in this film has been checked against measurements. Against six measured amorphous oxides with Sn or Mg, HSE06's gaps were on average 31% too narrow, and HISS's and DD-PBE0's 12 and 15% off (root mean squares). What follows is of the same method in oxides of In, Ga and Zn alone. We found no measured thermodynamic level or formation energy of this defect in an amorphous film, so those and their trends with composition are unchecked. In crystalline ZnO, r²SCAN makes H on an O site a shallow donor, as is observed. Five of hydrogen's harmonic wavenumbers in crystalline ZnO and In₂O₃ were 5.3% from measured ones in r²SCAN (root mean square, with the stretches' anharmonicity taken out), which just misses our bar of 5%. This defect's two were 8% low and 5% high. HSE06's gap of amorphous InGaZnO₄ is 21% under measured ones, and DD-PBE0's and HISS's are 8 to 9% over.", "cell": {"atoms": "In56 Si4 O92", "side_Å": 12.67, "film's_density_g/cm³": 6.66}, "site": "cell 5, site 89 (In3), an O that was chosen at random, apart from its cell's others", "that_O_in_the_perfect_film": {"its_metals_(and_how_many_O_each_has)": "In at 2.05 Å (6 O), In at 2.11 Å (6 O), In at 2.14 Å (5 O)", "Bader_charge_e": -1.28, "electron's_potential_energy_over_the_mean_at_O_eV": 0.33, "atoms_within_3.5_Å_xyz": "O 0.00 0.00 0.00; In -0.70 -1.38 1.35; In -1.10 1.79 0.25; In 0.72 0.09 -2.01; O 0.21 2.27 -1.37; O 1.56 -2.19 0.87; O -1.67 0.78 2.24; O 1.71 -1.83 -1.93; O -2.96 1.11 -0.44; O -1.10 -3.09 0.02; O 0.12 2.73 1.84; In 3.15 -0.88 0.44; O -0.87 -0.21 -3.26; O 2.52 -0.19 2.38"}, "cell's_gap_eV": {"r²SCAN": 1.08, "HSE06": 2.08, "DD-PBE0": 2.79, "HISS": 3.02, "HSE06, relaxed": 2.14}, "calculated_static_permittivity_in_the_correction": 15.2, "charges": [{"charge": "+1", "starting_structures": "28", "hydrogen_is": "H on metal", "hydrogen": [{"nearest_O_Å": 2.676, "its_metals": "In at 1.82 Å (4 O), In at 2.10 Å (5 O)", "Bader_charge_e": -0.42}], "from_the_chosen_site_Å": 0.7, "film's_change": {"furthest_move": "O by 1.43 Å", "move_over_0.5_Å": "6 O and 3 In", "bonds_broken": "5 In–O and 1 Si–O", "bonds_made": "4 In–O"}, "atoms_within_3.5_Å_xyz": "H 0.00 0.00 0.00; In -0.37 -1.39 1.12; In -0.94 1.86 -0.26; O -1.63 1.13 1.80; O 1.70 -1.14 -1.86; O 2.56 -0.07 1.48; O 0.39 2.28 -1.87; O -0.89 -2.80 -0.56; In 0.96 0.47 -2.94; O -2.76 1.16 -0.92; O 0.25 2.89 1.18; O -2.45 -1.35 1.43; O 0.28 -0.50 3.15; In 0.19 1.58 2.87; In 3.29 -0.91 -0.33", "H's_wavenumbers_cm⁻¹": [1415, 844, 581], "formation_energy_eV": {"r²SCAN": 2.6, "HSE06": 2.59, "DD-PBE0": 2.91, "HISS": 3.2, "HSE06, relaxed": 2.64}, "of_which_the_images'_correction_in_r²SCAN_eV": 0.09, "a_lower_form_one_hop_away": {"hop": "from H on metal to a hydroxyl", "barrier_in_r²SCAN_eV": 0.75, "formation_energy_eV": {"r²SCAN": 2.34, "HSE06": 2.35, "DD-PBE0": 2.69, "HISS": 3.29, "HSE06, relaxed": 2.37}}, "to_add_for_a_free_energy_eV": {"note": "Those two gases can't be in equilibrium together. In H₂, water sets a far lower potential for O, which wasn't calculated."}}, {"charge": "0", "starting_structures": "5, of which 2 gave electrons to the conduction band", "hydrogen_is": "H on metal", "hydrogen": [{"nearest_O_Å": 2.591, "its_metals": "In at 1.86 Å (4 O), In at 2.13 Å (5 O)", "Bader_charge_e": -0.44}], "trapped_electrons": {"of_the_highest_filled_level": "In with 4 O has 32% (and gains 0.56 e)"}, "from_the_chosen_site_Å": 1.42, "film's_change": {"furthest_move": "In by 1.49 Å", "move_over_0.5_Å": "1 In and 1 O", "bonds_broken": "2 In–O and 1 Si–O", "bonds_made": "2 In–O"}, "trapped_electrons'_Kohn–Sham_level_eV": {"r²SCAN": -0.25, "HSE06": -0.75, "DD-PBE0": -1.43, "HISS": -1.36}, "formation_energy_eV": {"r²SCAN": 4.39, "HSE06": 4.22, "DD-PBE0": 4.23, "HISS": 4.53}}, {"charge": "−1", "starting_structures": "60, of which 41 gave electrons to the conduction band, 2 trapped their charge elsewhere in the film and 2 went to another place or bonding", "hydrogen_is": "H on metal", "hydrogen": [{"nearest_O_Å": 2.481, "its_metals": "In at 1.85 Å (4 O), In at 1.95 Å (5 O)", "Bader_charge_e": -0.47}], "trapped_electrons": {"of_the_highest_filled_level": "In with 3 O has 31% (and gains 0.96 e), In with 5 O has 6% (and gains 0.19 e)", "closest_of_those_metals": "In–In at 2.94 Å, against 3.37 in the perfect film"}, "from_the_chosen_site_Å": 1.72, "film's_change": {"furthest_move": "In by 1.35 Å", "move_over_0.5_Å": "1 In and 1 O", "bonds_broken": "2 In–O and 1 Si–O", "bonds_made": "1 In–O"}, "atoms_within_3.5_Å_xyz": "H 0.00 0.00 0.00; In -0.74 -0.07 -1.69; In 1.50 -0.92 0.84; O 2.22 1.08 0.30; O -1.43 2.05 -0.83; O 0.92 1.15 -2.22; O 0.13 -2.45 1.18; In 0.85 2.54 -0.62; O -0.06 -2.14 -1.78; O 0.76 -0.27 2.76; In -2.87 -1.29 0.53; In -2.74 1.64 0.78; O 2.78 -1.44 -1.04", "H's_wavenumbers_cm⁻¹": [1526, 842, 765], "trapped_electrons'_Kohn–Sham_level_eV": {"r²SCAN": -0.08, "HSE06": -0.59, "DD-PBE0": -1.26, "HISS": -1.1, "HSE06, relaxed": -0.65}, "formation_energy_eV": {"r²SCAN": 4.61, "HSE06": 4.19, "DD-PBE0": 3.89, "HISS": 4.13, "HSE06, relaxed": 4.15}, "of_which_the_images'_correction_in_r²SCAN_eV": 0.08, "to_add_for_a_free_energy_eV": {"for its H, against 0.05 bar of H₂": {"100 °C": 0.31}, "note": "Those two gases can't be in equilibrium together. In H₂, water sets a far lower potential for O, which wasn't calculated."}}], "level_(+1/−1)_from_the_conduction_edge_eV": {"r²SCAN": 1.0, "HSE06": 0.8, "DD-PBE0": 0.49, "HISS": 0.46, "HSE06, relaxed": 0.75}, "that_level_with_the_lower_forms_one_hop_away_eV": {"r²SCAN": 1.13, "HSE06": 0.92, "DD-PBE0": 0.6, "HISS": 0.42, "HSE06, relaxed": 0.89}, "stable_charge_at_the_conduction_edge,_before_any_hop": {"r²SCAN": "+1", "HSE06": "+1", "DD-PBE0": "+1", "HISS": "+1", "HSE06, relaxed": "+1"}, "those_methods_agree_on_it": true, "formation_energy_of_this_site's_vacancy_with_no_H,_before_any_settling_elsewhere,_by_charge_eV": {"+2": {"r²SCAN": 2.33, "HSE06": 2.53, "DD-PBE0": 3.17, "HISS": 3.71}, "0": {"r²SCAN": 3.13, "HSE06": 2.85, "DD-PBE0": 2.87, "HISS": 3.2, "HSE06, relaxed": 2.85}}, "energy_of_filling_it_from_H₂,_for_each_H,_with_electrons_at_the_conduction_edge_eV": {"from charge 0 to +1": {"r²SCAN": -0.53, "HSE06": -0.26, "DD-PBE0": 0.04, "HISS": 0.0, "HSE06, relaxed": -0.21}, "from charge +2 to +1": {"r²SCAN": 0.28, "HSE06": 0.06, "DD-PBE0": -0.26, "HISS": -0.51}}, "notes": ["At charge +1, the film doesn't go back once the defect is undone, but in r²SCAN stays 0.17 eV over where it began.", "At charge 0, in relaxed HSE06, the electrons lie in the conduction band, so there is no value.", "At charge 0, in r²SCAN, the highest filled level lies over the conduction edge or within 0.6 eV of it, so in a larger cell the band may take its electrons.", "At charge 0, the program warns of gap_may_close in relaxed HSE06.", "At charge 0, relaxing in HSE06 led to another structure, with a move of 1.6 Å, so that has no value.", "At charge −1, in r²SCAN, the highest filled level lies over the conduction edge or within 0.3 eV of it, so in a larger cell the band may take its electrons.", "At charge −1, the film doesn't go back once the defect is undone, but in r²SCAN stays 0.18 eV over where it began."], "note_on_the_runs": "A run of rough relaxations has up to four, with the time of all and the steps of the longest.", "run_times": ["rough r²SCAN relaxations of a search, in our DFT code, 45 runs (152 atoms): 50 to 1,458 s each on 4 vCPUs (AMD EPYC, Intel Xeon).", "relaxations with a learned potential, and not DFT, 2 runs (152 atoms): 6 to 11 s each on one shared H100.", "r²SCAN relaxation and single point, in our DFT code, 6 runs (152 atoms): 141 to 533 s each on 8 vCPUs (AMD EPYC, Intel Xeon).", "single points in HSE06, DD-PBE0, HISS, with the search for lower states, in our DFT code, 3 runs (152 atoms): 41 to 89 s each on one H100.", "HSE06 relaxation and single point, in our DFT code, 3 runs (152 atoms): 21 to 63 s each on one H100.", "r²SCAN force constants by finite differences, in our DFT code, 3 runs (152 atoms): 141 to 168 s each on 8 vCPUs (AMD EPYC).", "the molecule O₂ in each method, in our DFT code (2 atoms): 72 s on one H200.", "the molecule H₂ in each method, in our DFT code (2 atoms): 55 s on one H200.", "single points in HSE06, DD-PBE0, HISS, with the search for lower states, in our DFT code (152 atoms): 701 s on 16 vCPUs (AMD EPYC).", "HSE06 relaxation and single point, in our DFT code (152 atoms): 442 s on 16 vCPUs (AMD EPYC).", "single points in r²SCAN, HSE06, DD-PBE0, HISS, with the search for lower states, in our DFT code (152 atoms): 107 s on one H100.", "single points in HSE06, with the search for lower states, in our DFT code (152 atoms): 35 s on one H100."]}